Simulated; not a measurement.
{"formula": "LaBiCl6", "space_group": "C2/m", "property": "Bader charges", "method": {"name": "r²SCAN+rVV10, with Bader's analysis of the density", "program": "our DFT code", "known_error": "In our tests on over 100 crystals, our DFT code's and VASP's mean charges of an element differed by 0.01 e in the median, and by about 0.3 e at most, in perchlorates, where our DFT code's match a calculation with all the electrons."}, "notes": ["A Bader charge is not an oxidation state: in a salt it's usually smaller, and in an alloy it also counts how the atoms share the space.", "Our own script averages the atoms' charges, and gives any maximum of the density on a bond between two like atoms of a non-metal or metalloid to those atoms.", "The values leave out spin–orbit coupling.", "The remaining notes are on the crystal's structure and ground state.", "Without spin–orbit coupling, the gap in r²SCAN+rVV10 of a compound of Pb, Bi or Po can be far wider than the real one, as it is in PbTe and Bi₂Te₃.", "With spin–orbit coupling a gap in r²SCAN+rVV10 is usually too narrow, so it needn't be nearer the real one than the gap without."], "values": {"mean_charges_e": {"La": 2.13, "Bi": 1.79, "Cl": -0.65}, "mean_basin_volumes_Å3": {"La": 21.1, "Bi": 20.1, "Cl": 33.9}}, "structure": {"cell": {"a": 6.873, "b": 10.916, "c": 6.855, "beta": 105.53}, "sites": [["La", "2a", 0, 0, 0], ["Bi", "2d", 0, 0.5, 0.5], ["Cl", "4i", 0.2425, 0, 0.7364], ["Cl", "8j", 0.2368, 0.3328, 0.7487]], "relaxed_in": "r²SCAN+rVV10", "starting_structure": "a calculated one from the Alexandria database"}, "ground_state": {"method": "r²SCAN+rVV10", "program": "our DFT code", "energy_above_hull_meV_per_atom": 104, "magnetic_order": "none"}, "run_times": {"this_property": ["Our DFT code, r²SCAN+rVV10 single point with Bader charges (8 atoms, 180 k-points): 34 s on 4 vCPUs (Intel Xeon)."]}}